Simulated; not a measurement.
{"formula": "Zr3TaSe8", "space_group": "R-3m", "property": "electric field gradients and quadrupole couplings", "method": {"name": "r²SCAN+rVV10", "program": "dft", "known_error": "In our tests on 74 crystals, 83 quadrupole couplings of various elements lay typically 10% from the measured ones, and within 25% four times in five, though small ones can be far off."}, "notes": ["The gradients are for atoms at rest. Vzz is the tensor's principal value of largest size. A coupling is the size of eQVzz/h, for the isotope's tabulated quadrupole moment Q (Stone, IAEA, INDC(NDS)-0833, 2021). A site's number counts its element's sites in the structure's order.", "Spin–orbit coupling is left out, which can move the gradients at and beside Ta. In our tests it moved some heavy elements' by next to nothing, and Bi's in Bi₂Se₃ by over half."], "caution": "Some of these results are doubtful; see the notes after them.", "structure": {"cell": {"a": 7.414, "c": 19.007}, "sites": [["Zr", "9d", 0.5, 0, 0.5], ["Ta", "3b", 0, 0, 0.5], ["Se", "6c", 0, 0, 0.2513], ["Se", "18h", 0.1611, 0.8389, 0.5834]], "relaxed_in": "r²SCAN+rVV10", "starting_structure": "a calculated one from the Alexandria database"}, "values": {"sites": {"Zr": {"Vzz_1e21_V_per_m2": -3.55, "asymmetry": 0.61, "isotope": "91Zr", "quadrupole_coupling_size_MHz": 15.1, "highest_NQR_line_MHz": 4.26}, "Ta": {"Vzz_1e21_V_per_m2": -12.2, "asymmetry": 0.0, "Vzz_axis": "along c", "isotope": "181Ta", "quadrupole_coupling_size_MHz": 939, "highest_NQR_line_MHz": 201}, "Se1": {"Vzz_1e21_V_per_m2": 0.1, "asymmetry": 0.0}, "Se2": {"Vzz_1e21_V_per_m2": 3.79, "asymmetry": 0.01}}}, "ground_state": {"method": "r²SCAN+rVV10", "program": "dft", "energy_above_hull_meV_per_atom": 37, "magnetic_order": "none"}, "notes_on_the_results": {"notes": ["By Löwdin's projections, Ta's d orbitals hold 3.65 electrons, and dxy + dx²−y² − (dxz + dyz)/2 − dz² is −0.05, with z along the axis of Vzz. These counts move charge from anions to cations, so they compare only between sites with like neighbours, and to about 0.03 electron. A positive imbalance makes Vzz more positive, but uneven p orbitals, which aren't counted, often outweigh it.", "At Zr, Se1 and Se2, a coarser mesh of k-points may change the gradient by up to a quarter, or by 0.04 × 10²¹ V/m² where it is small."]}, "run_times": {"this_property": ["r²SCAN+rVV10 single point with electric field gradients, 2 runs (12 atoms): 15 s (7×7×7 k-mesh) and 18 s (9×9×9 k-mesh) on 16 vCPUs (Intel Xeon).", "r²SCAN+rVV10 single point (12 atoms, 7×7×7 k-mesh): 13 s on 16 vCPUs (Intel Xeon).", "Together these used 12 vCPU-minutes."]}}